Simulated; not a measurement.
{"formula": "Mg5Au4Ga4", "space_group": "I4/m", "property": "optical response and colour of a metal", "method": {"name": "r²SCAN", "program": "dft", "known_error": "In our tests on 21 metals, its reflectance near 633 nm missed the measured one by 4 percentage points in the median, but by 19 to 28 in copper, TiN and AuAl₂, and in an earlier test by 38 in VN."}, "notes": ["The spectrum is that of independent particles, without local fields or spin–orbit coupling. The free electrons' damping isn't calculated, but taken as 0.1 eV. The transitions between bands are smeared by 0.1 eV, and their lifetimes, which would smooth peaks and dips, are left out.", "A reflectance is a flat surface's at normal incidence, and the colour is that of its mirror reflection in daylight. They and ε are means over polarisations. The film is free-standing and has that mean ε, and the sunlight is AM1.5G. The sphere is far smaller than the wavelength, and a value for a range is a mean over photon energy.", "r²SCAN puts the filled d bands of Au too high, so any transitions from them begin too low, in a true metal by some tenths of an eV.", "The lowest plasmon is taken as the first energy at which ε₁ rises through zero with an ε₂ under 2, or under 5 if that zero is sharp. The strongest peak of energy loss can lie far higher. Over 8 eV ε₁ often grazes zero, so the plasmon can be many eV wide, and another zero could have counted. Its energy hasn't been tested against measurement."], "structure": {"cell": {"a": 11.004, "c": 3.991}, "sites": [["Mg", "2a", 0, 0, 0], ["Mg", "8h", 0.2964, 0.3693, 0], ["Au", "8h", 0.0626, 0.2377, 0], ["Ga", "8h", 0.1043, 0.5839, 0]], "relaxed_in": "r²SCAN", "starting_structure": "a calculated one from the Alexandria database"}, "values": {"unscreened_plasma_energy_of_free_electrons_eV": 5.88, "least_unscreened_plasma_energy_over_polarisations_eV": 5.43, "polarisation_of_plasmon_and_onset": "along c", "lowest_plasmon_eV": 11.58, "interband_onset_eV": null, "reflectance_percent": {"450 nm": 77, "550 nm": 79, "633 nm": 79, "650 nm": 79}, "permittivity_at_633_nm": {"ε1": -26, "ε2": 23}, "interband_ε2": {"0.5 eV": 150, "0.75 eV": 86, "1 eV": 66, "1.25 eV": 42, "1.5 eV": 36, "2 eV": 22, "3 eV": 8.2, "5 eV": 2.2}, "plasmonic_quality_−ε1/ε2_at_633_nm": 1.1, "colour_CIELAB": {"L*": 91, "a*": 0, "b*": 1, "C*": 1}, "sunlight_absorbed_by_an_opaque_piece_percent": 20, "daylight_through_a_10_nm_film_percent": 17, "width_of_hyperbolic_range_eV": 0.0, "absorption_of_a_small_sphere_in_water_um2_per_um3": {"400 to 700 nm": 9.3, "700 to 1350 nm": 2.2}, "mean_interband_ε2_from_800_to_2500_nm": 69}, "ground_state": {"method": "r²SCAN", "program": "dft", "energy_above_hull_meV_per_atom": 78, "magnetic_order": "none"}, "notes_on_the_results": {"notes": ["The free electrons' plasma energy is 5.88 eV (5.4 across c and 6.7 along c). The plasmon is given for light polarised along c, where the crystal conducts best. With the transitions between bands, the lowest plasmon lies at 11.58 eV, where that polarisation's ε₁ rises through zero and ε₂, with the free electrons' part, is 1.2.", "Up to 8 eV, the mean ε₂ of the transitions between bands has a local peak of 2.8 at 6.1 eV. For light polarised along c, the ε₂ of the transitions between bands is already over 1 at 0.3 eV, the lowest energy that is looked at, so no onset is given. A clear window, in which it stays under 1 just above the plasmon, is looked for only where the plasmon lies under 5 eV.", "At 633 nm, depending on the polarisation, it reflects 77% across c and 82% along c, a contrast of 5 points.", "Between 0.5 and 5 eV, a small sphere of it in water absorbs with its most prominent peak at 4.92 eV, where its cross-section for each volume is 235 μm² per μm³ and ε is −3.2 + 2.0i for the polarisation that absorbs most. The sphere's plasmon needs ε₁ near −3.5 and a small ε₂."]}, "run_times": {"this_property": ["r²SCAN single point with independent-particle optics (13 atoms, 324 k-points, 162-point k-mesh for the optics, 163 bands, k·p interpolation between the k-points): 1.7 min on 4 vCPUs (Intel Xeon)."]}}